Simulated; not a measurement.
{"defect": "a vacancy of O", "passivant": "H", "place": "0.0 Å into the amorphous Al₂O₃ from interface 2, bixbyite In₂O₃(001) over amorphous Al₂O₃", "stack": "amorphous Al₂O₃ on bixbyite In₂O₃(001)", "series": ["the passivants of one O vacancy (at O177, a vacancy of O) in a stack of amorphous Al₂O₃ on bixbyite In₂O₃(001), by the passivant"], "model": "The clean cell has 230 atoms and is 10.2 × 10.2 Å in the plane. It repeats 15 Å of bixbyite In₂O₃ and 12 Å of amorphous Al₂O₃, with no vacuum. The periodic stack has 15 Å of bixbyite In₂O₃(001), at its own lattice, and 12 Å of amorphous Al₂O₃, with two abrupt interfaces and no hydrogen. The glass was melted and quenched between the crystal's faces, with springs to keep the crystal whole, on the learned potential NEP89, and then annealed on the learned potential PET-MAD, while a restraint kept the layers from polarising along the normal. This one was chosen from 8 that r²SCAN relaxed, by their energies, gaps, built-in fields and odd coordinations. r²SCAN aged it by keeping whichever of 140 local disturbances lowered it, and relaxed its atoms and its period. It is one model of many possible local structures. The disorder of so small a cell leaves a built-in field of about 0.5 V/nm in the film, in HSE06, which shifts its levels with depth.", "method": "Plane-wave PAW DFT in our DFT code, with waves that fade out about a cutoff of 510 eV and end at 561, the one k-point (¼, ¼, ¼) and 0.01 eV of Gaussian smearing. The meta-GGA r²SCAN and the screened hybrid HSE06 each relaxed all the atoms, at a fixed lattice. The learned potential PET-MAD, which knows no charge, relaxed 56 starts of the bare defect and 86 with the passivant, and proposed their forms. Rough neutral single points, and then the relaxed states' orbitals, suggested which charges could be stable with the Fermi level between about 0.0 and 4.2 eV on HSE06's scale below. No charge past ±4 was tried, nor past ±2 in a cell that differs from the clean one only by an O atom or an added H. r²SCAN relaxed the likeliest forms, and any that were built by rule, with the charge +2, +1 or 0 when bare and +3, +1 or 0 with the passivant. In each charge that the bare defect or the passivated one held, it also relaxed any new form among the lowest two that another learned potential found from those forms and 32 or more distortions. For the bare and the passivated defect that search had two rounds, whose starts and forms are counted together, repeats included. The second had more and other distortions, and handed up to twice as many forms to r²SCAN. HSE06 relaxed the lowest of them, and further starts. Each charge's lowest state was then solved again with a free spin and a search for lower electronic states. A charge counts only if it stays at the defect, and its periodic images are removed by this study's own solution of Komsa and Pasquarello's model for layered dielectrics. The single points are only of the charges that HSE06 holds. So small a cell can't show a shallow level. A layer's band edges are calculated apart, in the same functional on a k-mesh, and lined up by the potential at its inner atoms. They are the bulk material's, and lack a thin layer's confinement, though a monolayer's are those of the lone sheet. A crystal's have r²SCAN's shift from spin–orbit coupling, which nothing else has, and a glass's lie in the tails of its bands. No energy has vibrations or temperature.", "known_errors": "Against 10 measured activation energies of H₂'s reaction with dangling bonds and of the H's loss, with zero-point terms, HSE06 was 0.35 eV off on average (16% of their size). That missed our marks, but beat predicting no change between like cases. The others' mean misses were: HISS 0.36 eV (17%), r²SCAN 0.39 eV (18%). At the Si and Ge of a channel, its barriers counted from H₂ in the gas were on average 0.33 eV too low (21%), and its energies to free an H atom 0.48 eV too high (18%). Some of the measured barriers count from H₂ dissolved in the oxide, which could move that first error by 0.1 eV (6%) either way. Those are all in Si, SiGe, SiC or SiO₂, and no other material's, passivant's or step's energy was checked. r²SCAN's anharmonic X–H stretches were on average 2.6% from 12 measured ones, some of them on free surfaces. That failed our check, as it did no better between like cases than predicting no change. Against 10 measured levels of dangling bonds at Si and SiC under SiO₂, HSE06 was 0.58 eV off on average (28% of the gap). That failed our check, as it did no better between like cases than predicting no change. On Si its +1/0 levels were on average 0.31 eV too low (28%), and its 0/−1 levels 0.13 eV too high (12%). On SiC those of a C adatom over a second-layer C, which may not be the measured centre, were 2.01 eV too high (62%). Against 46 measured levels of main-group defects in bulk crystals, placed in the middle of such stacks' channels, HSE06 gave a value for 43, and was 0.13 eV off on average (7% of the gap). That missed our marks, but beat predicting no change between like cases. Against 24 measured levels of transition metals placed likewise, HSE06 was 0.18 eV off on average (13% of the gap). That passed our check. Against 9 measured levels in insulators, which are less surely assigned, HSE06 gave a value for 7, and was 0.54 eV off on average (8% of the insulator's calculated gap), mostly too low. That missed our marks, but beat predicting no change between like cases. Against 36 measured valence offsets at insulators, HSE06 was 0.73 eV off on average (36% of their size), mostly too low. That missed our marks, but beat predicting no change between like cases. HSE06's isotropic hyperfine couplings were a median of 22% from 9 measured ones. That missed our marks, but beat predicting no change between like cases. A 4×4 k-mesh moved r²SCAN's formation energies of seven defects by up to 0.03 eV (about 1%) in a stack on Si that is 12 Å wide, and a Si vacancy's by 0.18 eV (about 5%) in one of 11 Å. The search for forms had one round unless the method says two, and it can miss a lower one, above all in a glass. After one round, a harder search put some charge over 0.1 eV lower in r²SCAN in 18 of 70 random defects, by 0.55 eV on average (19% of those formation energies) and up to 1.3. After two, a third round did so in 8 of 50 others, by 0.47 eV on average (23% of those formation energies) and up to 1.0. A state with fewer than two unpaired electrons had our DFT code's light search for lower electronic states, and its standard one lowered none of 180 such states. In 139 defects, VASP's r²SCAN levels on the same structures differed by 0.02 eV on average (0.8% of the first layer's HSE06 gap). In 73 cases drawn at random, a wider search from another seed found a passivated form over 0.1 eV lower in r²SCAN for 21, by up to 3.44 eV (74% of its binding energy). In 69 cases, VASP's r²SCAN binding energy on the same structures differed by 0.03 eV on average (0.5%).", "notes": ["In HSE06's charge +3 the passivant has left the vacancy's neighbours, and bonds only to O211. That charge's energies and levels are those of the open vacancy with the passivant beside it.", "In HSE06's charge +1 the passivant has left the vacancy's neighbours, and bonds only to O112. The vacancy has itself moved or spread, so that charge's energies and levels include a rearrangement, which the bare defect's may lack. ", "The lone interstitial: In HSE06's charge +1 it brings the new bonds Al127–O194, Al133–O230 and O228–H231.", "Where a charge has rebonded, that goes into its binding and reaction energies too.", "In HSE06 the valence band of amorphous Al₂O₃ reaches into the gap of bixbyite In₂O₃, to 0.47 eV, so a level or a Fermi level under that lies in that band.", "Bare: In HSE06's charge 0 every held start rebonded, so that the defect left the site at which it was made, or spread into the glass. A level to a charge that stayed includes that rearrangement, which needn't be undone when the carrier returns.", "Bare: In r²SCAN charge +1 lies 0.66 eV lower, by its relaxation alone, once the defect has moved to a site nearby, which isn't counted here.", "Bare: In HSE06 these atoms have left their sites in the clean stack, by up to 2.0 Å: in charge +2, Al154. The energies and levels of such a charge include that rearrangement.", "Bare: No vacancy was annealed. An ionic glass can close up around an ionised one, so charge +2 may reach lower forms, which would raise its levels. In two bulk cells of amorphous IGZO, anneals gained 0.5 to 0.9 eV, though much of that may have been the glass's own ageing.", "Bare: The defect may have further levels in its own layer's wider gap, since a charge whose orbital lies in the bands of bixbyite In₂O₃ can't be kept on it here.", "Bare: At a level outside the gap of bixbyite In₂O₃, one of the two charges would in time give its carrier to those bands. It stays at the defect here, since this thin cell's gap is wider or its own atoms hold it.", "With the passivant: In HSE06 these atoms have left their sites in the clean stack, by up to 2.0 Å: in charge +3, Al154. The energies and levels of such a charge include that rearrangement.", "With the passivant: The defect may have further levels in its own layer's wider gap, since a charge whose orbital lies in the bands of bixbyite In₂O₃ can't be kept on it here.", "With the passivant: In charge +1 it lies 1.1 Å into the amorphous Al₂O₃ from interface 2, bixbyite In₂O₃(001) over amorphous Al₂O₃.", "Bare: In HSE06's charge 0 the atoms that have moved or rebonded reach nearly or right across the cell, so that form may need its own periodic images. "], "conventions": "Edges, levels and orbitals count from each functional's own valence edge of bixbyite In₂O₃, where that layer comes nearest to the bare defect, though a lone interstitial inside that layer counts from the edge at its own place. A built-in field makes that edge vary with depth, which moves any energy that changes the charge. A binding energy is what it takes to remove the passivant, and a reaction energy is negative where passivation gives energy off. An energy at an edge or at mid-gap has the Fermi level there in bixbyite In₂O₃, and each defect in its lowest held charge. Atoms keep their numbers in the clean stack, added ones follow those, and z runs across the layers. Each near atom is at its periodic image nearest the defect, so a bond may cross the cell's edge. An IAO charge is an atom's charge in our DFT code's intrinsic atomic orbitals.", "band_edges_eV": {"HSE06": {"bixbyite In₂O₃": {"valence": 0.0, "conduction": 2.6}, "amorphous Al₂O₃": {"valence": 0.47, "conduction": 5.9}}, "HISS": {"bixbyite In₂O₃": {"valence": 0.0, "conduction": 3.55}, "amorphous Al₂O₃": {"valence": 0.4, "conduction": 6.91}}, "TASK": {"bixbyite In₂O₃": {"valence": 0.0, "conduction": 2.67}, "amorphous Al₂O₃": {"valence": 0.54, "conduction": 6.65}}, "r²SCAN": {"bixbyite In₂O₃": {"valence": 0.0, "conduction": 1.67}, "amorphous Al₂O₃": {"valence": 0.55, "conduction": 4.93}}, "G₀W₀ from HSE06, in the bulk crystal, on HSE06's scale, with no like correction to the defect's levels": {"known_error": "G₀W₀'s edges aren't shown to be better than the hybrids'. It has no vertex terms or vibrations, its gap of Si is 1.41 eV, or 26% over the 1.12 measured at room temperature, and a start from r²SCAN made seven crystals' gaps 6 to 15% narrower.", "bixbyite In₂O₃": {"valence": -0.86, "conduction": 2.54}}}, "binding_energy_eV": {"against a free H atom": {"with both in charge +1": {"HSE06": 3.72, "HISS": 3.66, "r²SCAN": 3.71}, "at the valence edge": {"HSE06": 5.4, "HISS": 5.94, "r²SCAN": 4.58}, "at mid-gap": {"HSE06": 4.1, "HISS": 4.17, "r²SCAN": 3.75}, "at the conduction edge": {"HSE06": 3.24, "HISS": 3.02, "r²SCAN": 3.14}}, "against interstitial H, as found at one place 4.9 Å into the amorphous Al₂O₃": {"at the valence edge, where HSE06 gives that the charge +1": {"HSE06": 0.07, "r²SCAN": 0.08}, "at mid-gap, where HSE06 gives that the charge +1": {"HSE06": 0.07, "r²SCAN": 0.08}}}, "reaction_energy_at_mid-gap_eV": {"exchanging atoms with H₂ molecules": {"HSE06": -1.83, "HISS": -1.91, "r²SCAN": -1.42}}, "effect on the gap of bixbyite In₂O₃": {"bare, it has the charge +2 across the gap, as a fixed charge or an ionised donor; with the passivant, it has a deep level in the gap, but in charge +3 and +1 the passivant has left the vacancy": ["HSE06", "r²SCAN"], "bare, it has a deep level in the gap, with a charge that has rebonded; with the passivant, it has a deep level in the gap, but in charge +3 and +1 the passivant has left the vacancy": ["HISS", "TASK"]}, "lowest_held_charges_as_the_Fermi_level_rises_through_that_gap": {"bare": {"HSE06": ["+2"], "HISS": ["+2", "0"], "TASK": ["+2", "0"], "r²SCAN": ["+2"]}, "passivated": {"HSE06": ["+3", "+1"], "HISS": ["+3", "+1"], "TASK": ["+3", "+1"], "r²SCAN": ["+3", "+1"]}}, "charge_transition_levels_eV": {"bare": {"+2/+1, which are never the lowest together in HSE06": {"HSE06": 3.08, "HISS": 3.67, "TASK": 2.35, "r²SCAN": 2.24}, "+2/0": {"HSE06": 2.69, "HISS": 3.29, "TASK": 2.04, "r²SCAN": 1.9}, "+1/0, which are never the lowest together in HSE06": {"HSE06": 2.3, "HISS": 2.9, "TASK": 1.73, "r²SCAN": 1.56}}, "passivated": {"+3/+1": {"HSE06": 2.38, "HISS": 2.98, "TASK": 1.61, "r²SCAN": 1.55}}}, "agreement_of_the_functionals": {"spread_of_the_binding_energy_at_mid-gap": "0.42 eV, or 10% of HSE06's binding energy", "all_give_the_reaction_with_the_elements_one_sign": true}, "bare_at_mid-gap_in_HSE06": [{"charge": "+2", "net_spin_moment_mu_B": 0, "atoms": [{"atom": "Al142", "bonds_angstrom": {"O112": 1.701, "O175": 1.769, "O195": 1.822, "O169": 1.907}, "bond_angles_degrees": [100.8, 106.3, 106.5, 108.7, 111.2, 121.8], "iao_charge": 1.35, "iao_charge_in_the_clean_stack": 1.31}, {"atom": "Al154", "bonds_angstrom": {"O185": 1.718, "O111": 1.739, "O214": 1.806, "O186": 1.917}, "bond_angles_degrees": [85.8, 97.6, 102.2, 109.5, 118.3, 131.9], "iao_charge": 1.34, "iao_charge_in_the_clean_stack": 1.3}, {"atom": "In8", "bonds_angstrom": {"O96": 2.104, "O106": 2.107, "O92": 2.115, "O207": 2.215, "O202": 2.236}, "iao_charge": 1.26, "iao_charge_in_the_clean_stack": 1.25}, {"atom": "In5", "bonds_angstrom": {"O211": 2.079, "O107": 2.116, "O109": 2.12, "O91": 2.149, "O93": 2.23}, "iao_charge": 1.28, "iao_charge_in_the_clean_stack": 1.25}, {"atom": "In7", "bonds_angstrom": {"O207": 2.119, "O89": 2.126, "O96": 2.169, "O185": 2.235, "O108": 2.255}, "iao_charge": 1.28, "iao_charge_in_the_clean_stack": 1.27}, {"atom": "O167", "bonds_angstrom": {"Al149": 1.816, "Al123": 1.904, "Al139": 1.948}, "bond_angles_degrees": [94.6, 102.0, 143.9], "iao_charge": -0.87, "iao_charge_in_the_clean_stack": -0.85}, {"atom": "Al123", "bonds_angstrom": {"O111": 1.767, "O228": 1.808, "O179": 1.841, "O167": 1.904, "O189": 1.946}, "iao_charge": 1.29, "iao_charge_in_the_clean_stack": 1.25}, {"atom": "O207", "bonds_angstrom": {"Al126": 1.911, "In7": 2.119, "In8": 2.215}, "bond_angles_degrees": [94.7, 101.4, 153.1], "iao_charge": -0.82, "iao_charge_in_the_clean_stack": -0.85}], "distances_across_the_defect_angstrom": {"Al142–In5": 4.32, "In8–In5": 4.45, "Al142–In8": 4.48, "Al154–In8": 5.09, "Al154–In5": 5.09, "Al142–Al154": 6.28}, "new_bonds_angstrom": {"Al126–O179": 2.1, "Al127–O194": 2.15, "Al133–O230": 1.98, "Al137–O220": 2.13, "Al139–O204": 1.98, "Al142–O169": 1.91, "Al154–O186": 1.92}, "broken_bonds_angstrom": {"In7–O167": 2.82, "Al123–O207": 2.34, "Al128–O204": 2.91, "Al133–O196": 3.15, "Al139–O179": 2.36, "Al150–O165": 2.58, "Al154–O211": 3.55}, "largest_move_of_a_host_atom_angstrom": {"within 5 Å": 2.04, "beyond": 0.63}, "localised_orbitals": [{"eV": 4.58, "spin": "both", "filling": 0.0, "share_on_the_near_atoms": 0.41, "largest_shares": {"In8": 0.14, "In5": 0.06, "O106": 0.04, "O96": 0.03}}], "included_correction_for_periodic_images_eV": 0.07}], "passivated_in_HSE06": [{"charge": "+3", "net_spin_moment_mu_B": 0, "atoms": [{"atom": "H231", "bonds_angstrom": {"O211": 0.982}, "iao_charge": 0.39}, {"atom": "Al128", "bonds_angstrom": {"O221": 1.732, "O196": 1.79, "O228": 1.803, "O213": 1.806}, "bond_angles_degrees": [95.0, 100.7, 101.6, 101.9, 131.0, 131.3], "iao_charge": 1.37, "iao_charge_in_the_clean_stack": 1.32}, {"atom": "O204", "bonds_angstrom": {"Al150": 1.81, "Al157": 1.837, "Al139": 1.93}, "bond_angles_degrees": [93.4, 96.7, 165.7], "iao_charge": -0.89, "iao_charge_in_the_clean_stack": -0.88}, {"atom": "Al133", "bonds_angstrom": {"O180": 1.865, "O217": 1.88, "O210": 1.953, "O230": 1.969, "O221": 1.977, "O165": 2.1}, "iao_charge": 1.33, "iao_charge_in_the_clean_stack": 1.32}, {"atom": "O196", "bonds_angstrom": {"Al128": 1.79, "Al158": 1.796, "Al150": 2.031}, "bond_angles_degrees": [102.2, 117.9, 139.4], "iao_charge": -0.88, "iao_charge_in_the_clean_stack": -0.88}, {"atom": "Al139", "bonds_angstrom": {"O109": 1.803, "O175": 1.834, "O212": 1.864, "O179": 1.922, "O204": 1.93}, "iao_charge": 1.3, "iao_charge_in_the_clean_stack": 1.28}, {"atom": "O167", "bonds_angstrom": {"Al149": 1.826, "Al154": 1.925, "Al123": 2.054, "In7": 2.336}, "bond_angles_degrees": [91.1, 92.8, 95.3, 100.1, 128.9, 130.0], "iao_charge": -0.86, "iao_charge_in_the_clean_stack": -0.85}, {"atom": "Al150", "bonds_angstrom": {"O204": 1.81, "O198": 1.862, "O222": 1.87, "O210": 1.889, "O196": 2.031}, "iao_charge": 1.3, "iao_charge_in_the_clean_stack": 1.28}], "new_bonds_angstrom": {"Al127–O194": 2.12, "Al133–O230": 1.97, "Al137–O220": 2.1, "Al139–O204": 1.93, "Al142–O169": 1.93, "Al152–O187": 2.19, "Al154–O167": 1.93, "Al154–O186": 2.07, "O211–H231": 0.98}, "broken_bonds_angstrom": {"Al128–O204": 2.89, "Al133–O196": 3.15, "Al139–O167": 2.86, "Al150–O165": 2.59, "Al154–O211": 3.7}, "largest_move_of_a_host_atom_angstrom": {"within 5 Å": 2.02, "beyond": 0.62}, "included_correction_for_periodic_images_eV": 0.48, "near_atoms_angstrom": {"Al142": [0.67, -0.63, -0.45], "O112": [0.44, -0.28, 1.2], "O169": [-0.35, 0.84, -1.15], "O195": [0.27, -2.38, -0.73], "Al137": [-1.46, 2.08, 0.0], "O175": [2.38, -0.46, -0.82], "O220": [-2.38, 0.61, 1.18], "In1": [-1.18, -0.88, 2.35], "Al132": [0.97, 1.45, -2.22], "In6": [1.28, 1.36, 2.28], "O174": [-0.17, 2.77, 1.16], "O168": [-2.84, -0.89, -1.32], "O179": [2.06, 2.31, -1.0], "O229": [1.22, -0.18, -3.03], "Al131": [-2.13, 0.58, -2.44], "O173": [-2.1, -2.38, 1.1], "O109": [3.09, 0.96, 1.25], "Al139": [3.41, 1.03, -0.52], "Al157": [2.85, -0.79, -2.59], "O213": [1.02, 2.62, -3.58], "O204": [3.88, 0.71, -2.36], "O211": [-4.67, -1.3, 0.85], "Al149": [-4.12, 2.73], "Al123": [2.83, 4.03, -1.11], "O212": [-4.93, 1.16, -0.11], "O198": [-3.59, 0.33, -3.64], "H231": [-4.89, -1.96, 0.16], "Al128": [2.74, 2.7, -4.12], "O228": [3.53, 3.55, -2.75], "O196": [2.97, 1.05, -4.79], "O167": [4.52, 3.62, -0.02], "O222": [4.26, -1.31, -3.82], "In7": [3.79, 4.2, 2.12], "Al150": [4.74, 0.5, -3.95], "Al158": [2.26, -0.04, -6.02], "O165": [-4.43, 2.88, -4.18], "Al154": [-4.94, -4.78, -0.37], "O221": [3.5, 3.65, -5.35], "O210": [-4.8, 1.02, -5.65], "O230": [-3.07, 2.87, -6.23], "Al133": [-5.04, 2.88, -6.19], "O217": [-4.72, 4.71, -6.53], "O180": [4.27, 2.74, -7.85]}}, {"charge": "+1", "net_spin_moment_mu_B": 0, "atoms": [{"atom": "H231", "bonds_angstrom": {"O112": 0.993}, "iao_charge": 0.38}, {"atom": "In6", "bonds_angstrom": {"O109": 2.104, "O108": 2.11, "O94": 2.187, "O174": 2.208, "O91": 2.31}, "iao_charge": 1.26, "iao_charge_in_the_clean_stack": 1.27}, {"atom": "O112", "bonds_angstrom": {"H231": 0.993, "Al142": 1.801, "In1": 2.271}, "bond_angles_degrees": [107.7, 111.7, 121.8], "iao_charge": -0.76, "iao_charge_in_the_clean_stack": -0.87}, {"atom": "In7", "bonds_angstrom": {"O207": 2.109, "O185": 2.141, "O96": 2.148, "O89": 2.158, "O108": 2.262}, "iao_charge": 1.26, "iao_charge_in_the_clean_stack": 1.27}, {"atom": "O167", "bonds_angstrom": {"Al149": 1.749, "Al139": 1.843, "Al123": 1.877}, "bond_angles_degrees": [98.7, 110.5, 139.4], "iao_charge": -0.89, "iao_charge_in_the_clean_stack": -0.85}, {"atom": "In8", "bonds_angstrom": {"O106": 2.138, "O96": 2.149, "O92": 2.239, "Al142": 2.7}, "bond_angles_degrees": [78.4, 79.3, 89.5, 111.7, 132.4, 149.0], "iao_charge": 0.79, "iao_charge_in_the_clean_stack": 1.25}, {"atom": "O202", "bonds_angstrom": {"Al122": 1.77, "Al126": 1.819, "In4": 2.119}, "bond_angles_degrees": [98.9, 121.8, 126.8], "iao_charge": -0.86, "iao_charge_in_the_clean_stack": -0.85}, {"atom": "O207", "bonds_angstrom": {"Al126": 1.844, "Al123": 1.876, "In7": 2.109}, "bond_angles_degrees": [90.7, 110.3, 158.1], "iao_charge": -0.87, "iao_charge_in_the_clean_stack": -0.85}], "new_bonds_angstrom": {"In3–O212": 2.28, "In8–Al142": 2.7, "O112–H231": 0.99, "Al133–O230": 2.08, "Al137–O220": 2.16, "Al139–O204": 1.88, "Al154–O175": 1.9}, "broken_bonds_angstrom": {"In6–O112": 2.56, "In7–O167": 2.99, "In8–O202": 2.6, "In8–O207": 3.13, "Al128–O204": 3.34, "Al133–O196": 3.06, "Al139–O175": 3.18, "Al149–O212": 2.53}, "largest_move_of_a_host_atom_angstrom": {"within 5 Å": 1.49, "beyond": 0.69}, "localised_orbitals": [{"eV": 1.09, "spin": "both", "filling": 1.0, "share_on_the_near_atoms": 0.27, "largest_shares": {"In8": 0.28, "Al142": 0.18, "O106": 0.12, "O96": 0.06}}], "included_correction_for_periodic_images_eV": 0.06}], "hydrogen's_vibrations_in_r²SCAN": {"charge": "+3", "stretches_with_only_that_bond's_atoms_moving_per_cm": [{"bond": "O211–H231", "length_angstrom": 0.987, "with_H": {"harmonic": 3308, "anharmonic_fundamental": 3016}, "with_D": {"harmonic": 2408, "anharmonic_fundamental": 2254}}], "harmonic_modes_of_its_H_with_all_other_atoms_held_per_cm": [856, 1046, 3212], "their_zero_point_energy_eV": {"H": 0.317, "D": 0.224}}, "higher_forms_with_the_passivant": {"charge +3": {"HSE06": [{"eV_higher": 0.2, "net_spin_moment_mu_B": 0, "new_bonds_angstrom": {"O112–H231": 0.98, "Al126–O179": 2.12, "Al127–O194": 2.11, "Al133–O230": 1.97, "Al137–O220": 2.1, "Al139–O204": 1.96, "Al142–O169": 1.89, "Al142–O229": 2.18, "Al154–O186": 1.91}, "broken_bonds_angstrom": {"In7–O167": 2.84, "In9–O106": 2.56, "Al123–O207": 2.35, "Al128–O204": 2.94, "Al133–O196": 3.22, "Al139–O179": 2.36, "Al150–O165": 2.54, "Al154–O211": 3.57}}], "r²SCAN": [{"eV_higher": 0.12, "net_spin_moment_mu_B": 0, "new_bonds_angstrom": {"O112–H231": 0.98, "Al126–O179": 2.12, "Al127–O194": 2.12, "Al133–O230": 1.97, "Al137–O220": 2.08, "Al139–O204": 1.95, "Al142–O169": 1.9, "Al142–O229": 2.16, "Al154–O186": 1.92}, "broken_bonds_angstrom": {"In7–O167": 2.77, "Al128–O204": 2.97, "Al133–O196": 3.22, "Al139–O179": 2.34, "Al150–O165": 2.52, "Al154–O211": 3.54}}, {"eV_higher": 0.48, "net_spin_moment_mu_B": 0, "new_bonds_angstrom": {"Al127–O194": 2.12, "Al133–O230": 1.94, "Al137–O220": 2.08, "Al139–O204": 1.9, "Al142–O169": 1.89, "Al154–O186": 1.93, "O175–H231": 0.96}, "broken_bonds_angstrom": {"In7–O167": 2.7, "Al128–O204": 3.08, "Al133–O165": 2.6, "Al133–O196": 3.27, "Al139–O175": 2.34, "Al154–O211": 3.5, "Al161–O230": 2.38}}, {"eV_higher": 2.13, "net_spin_moment_mu_B": 0, "new_bonds_angstrom": {"Al126–O179": 2.06, "Al127–O194": 2.09, "Al133–O230": 1.95, "Al137–O220": 2.09, "Al139–O204": 1.94, "Al142–O169": 1.85, "Al154–O186": 1.91, "O195–H231": 0.98}, "broken_bonds_angstrom": {"In7–O167": 2.77, "Al128–O204": 2.99, "Al133–O196": 3.23, "Al139–O179": 2.48, "Al150–O165": 2.54, "Al154–O211": 3.5, "Al161–O230": 2.3}}]}, "charge +1": {"HSE06": [{"eV_higher": 0.3, "net_spin_moment_mu_B": 0, "new_bonds_angstrom": {"In3–O212": 2.28, "In5–O212": 2.47, "In8–H231": 1.84, "O109–Al142": 2.0, "Al133–O230": 2.09, "Al137–O220": 2.16, "Al139–O204": 1.85, "Al142–H231": 1.91, "Al154–O175": 1.88}, "broken_bonds_angstrom": {"In7–O167": 2.89, "In8–O207": 2.89, "Al128–O204": 3.3, "Al133–O196": 3.06, "Al139–O175": 3.17, "Al149–O212": 2.68}}], "r²SCAN": [{"eV_higher": 0.1, "net_spin_moment_mu_B": 0, "new_bonds_angstrom": {"In3–O212": 2.28, "In5–O212": 2.47, "In8–H231": 1.85, "O109–Al142": 1.99, "Al133–O230": 2.1, "Al137–O220": 2.12, "Al139–O204": 1.85, "Al142–H231": 1.9, "Al154–O175": 1.88}, "broken_bonds_angstrom": {"In7–O167": 2.79, "In8–O207": 2.75, "Al128–O204": 3.29, "Al133–O196": 3.07, "Al139–O175": 3.18, "Al149–O212": 2.68}}, {"net_spin_moment_mu_B": 0, "new_bonds_angstrom": {"In5–H231": 2.1, "In8–H231": 1.96, "Al126–O179": 2.25, "Al132–O175": 2.08, "Al142–O169": 1.88}}, {"eV_higher": 0.57, "net_spin_moment_mu_B": 0, "new_bonds_angstrom": {"In8–H231": 1.91, "Al133–O230": 2.11, "Al139–O204": 2.04, "Al142–O169": 1.93}, "broken_bonds_angstrom": {"Al128–O204": 2.71, "Al133–O196": 2.96}}, {"eV_higher": 0.77, "net_spin_moment_mu_B": 0, "new_bonds_angstrom": {"In8–H231": 2.02, "Al133–O230": 2.11, "Al139–O204": 1.95, "Al142–H231": 1.84}, "broken_bonds_angstrom": {"Al128–O204": 2.89, "Al133–O196": 2.99}}, {"eV_higher": 1.08, "net_spin_moment_mu_B": 0, "new_bonds_angstrom": {"In3–O212": 2.36, "In8–Al142": 2.95, "O109–Al142": 1.96, "Al133–O230": 2.07, "Al139–O204": 1.86, "Al154–O175": 2.16, "O175–H231": 0.97}, "broken_bonds_angstrom": {"In7–O167": 2.96, "In8–O207": 3.14, "Al128–O204": 3.32, "Al133–O196": 3.09, "Al139–O175": 3.13, "Al149–O212": 2.74}}, {"eV_higher": 1.2, "net_spin_moment_mu_B": 0, "new_bonds_angstrom": {"In3–O212": 2.3, "In5–O212": 2.46, "In8–Al142": 2.88, "O109–Al142": 1.87, "Al133–O230": 2.07, "Al137–O220": 2.1, "Al139–O204": 1.85, "Al152–O187": 2.29, "Al154–O175": 1.9, "O195–H231": 0.98}, "broken_bonds_angstrom": {"In7–O167": 2.99, "In8–O207": 3.19, "Al128–O204": 3.35, "Al133–O196": 3.08, "Al139–O175": 3.2, "Al142–O195": 2.37, "Al149–O212": 2.67}}]}}, "charges_tried_and_not_held_with_the_passivant": {"HSE06": {"+2": "an electron lay in the stack's own empty states, wholly or in part"}, "r²SCAN": {"0": "an electron lay in the stack's own empty states, wholly or in part"}}, "run_times": ["r²SCAN relaxation in our DFT code, 69 runs (229 to 231 atoms): 73 to 1,017 s each on 16 vCPUs (AMD EPYC, AMD EPYC 9755, AMD EPYC 9R45, Intel Xeon, Intel Xeon 6975P-C).", "search of the defect's forms with the learned potential PET-MAD, 6 runs (229 to 231 atoms): 231 to 561 s each on 16 vCPUs (AMD EPYC, Intel Xeon).", "r²SCAN single point with a search for lower states in our DFT code, 9 runs (229 to 231 atoms): 96 to 406 s each on 16 vCPUs (AMD EPYC, Intel Xeon).", "r²SCAN rough single points on the proposed forms in our DFT code, 15 runs (229 to 231 atoms): 22 to 224 s each on 16 vCPUs (AMD EPYC, Intel Xeon).", "relaxations with a learned potential, and not DFT, 15 runs (229 to 231 atoms): 9 to 21 s each on one shared H100.", "HSE06 relaxation in our DFT code, 2 runs (230 atoms): 186 to 4,830 s each on 16 vCPUs (AMD EPYC, Intel Xeon).", "HSE06 single point with a search for lower states in our DFT code, 4 runs (229 to 230 atoms): 371 to 1,988 s each on 32 vCPUs (AMD EPYC, Intel Xeon).", "HSE06 relaxation in our DFT code, 9 runs (229 to 230 atoms): 14 to 23 s each on one H100.", "HISS single point with a search for lower states in our DFT code, 4 runs (229 to 230 atoms): 462 to 1,760 s each on 32 vCPUs (AMD EPYC, Intel Xeon).", "TASK single point with a search for lower states in our DFT code, 4 runs (229 to 230 atoms): 94 to 182 s each on 16 vCPUs (AMD EPYC, Intel Xeon).", "r²SCAN relaxation in our DFT code, 8 runs (230 atoms): 11 to 21 s each on one H100.", "r²SCAN single point with a search for lower states in our DFT code, 2 runs (230 atoms): 11 s each on one H100.", "HSE06 single point with a search for lower states in our DFT code, 2 runs (230 atoms): 29 to 30 s each on one H100.", "HISS single point with a search for lower states in our DFT code, 2 runs (230 atoms): 44 s each on one H100.", "TASK single point with a search for lower states in our DFT code, 2 runs (230 atoms): 11 s each on one H100.", "r²SCAN displacements of hydrogen in our DFT code (230 atoms): 432 s on 16 vCPUs (Intel Xeon 6975P-C).", "HSE06 relaxation in our DFT code, 3 runs (231 atoms): 12 to 17 s each on one H200.", "HSE06 single point with a search for lower states in our DFT code, 3 runs (231 atoms): 27 to 30 s each on one H200."]}